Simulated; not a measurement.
{"formula": "SrCI", "space_group": "C2/m", "property": "relaxed structure and formation energy", "method": {"name": "r²SCAN+rVV10", "program": "dft", "known_error": "On layered crystals in our tests, it missed measured formation enthalpies by 0.08 eV per atom and volumes by 1.9% on average. Its competing phases and elements may have used any of our builds. Put on one zero, their energies agreed within 0.13 meV per atom in nine of ten, but about one magnetic run in fifty ended in another state."}, "notes": ["A learned potential took the relaxation's first steps, and DFT finished it. No distortion of lower symmetry was looked for, except any that an order of spins or orbitals brings, so the crystal may be unstable against one.", "The values with spin–orbit coupling rest on a further run, with no atom moved. All the others leave it out.", "The hull is built from a list of measured and predicted phases of these elements, in the same method. Most of those were relaxed by a learned potential and then loosely by DFT, which in a few left the potential's cell as it was.", "Our list of phases has no other structure of this formula, so none was compared.", "The gap in r²SCAN+rVV10 is typically 20 to 30% too narrow, by our tests.", "With spin–orbit coupling a gap in r²SCAN+rVV10 is usually too narrow, so it needn't be nearer the real one than the gap without."], "values": {"formation_energy_eV_per_atom": -1.017, "energy_above_hull_meV_per_atom": 59, "cohesive_energy_eV_per_atom": 4.72, "band_gap_eV": 3.07, "gap_is_direct": false, "least_direct_gap_eV": 3.21, "density_g_per_cm3": 3.98, "volume_Å3_per_atom": 31.52, "magnetic_order": "none", "formation_energy_with_spin_orbit_eV_per_atom": -1.008, "band_gap_with_spin_orbit_eV": 2.85, "least_direct_gap_with_spin_orbit_eV": 2.98, "dimensions_of_bonding": 2, "is_polar": false, "nearest_neighbours_Å": {"C–C": 1.25, "Sr–C": 2.79, "Sr–I": 3.25}, "neighbours": {"Sr": "4 C (2 at 2.79 and 2 at 2.94 Å) and 3 I (1 at 3.25 and 2 at 3.27 Å)", "C": "1 C at 1.25 Å and 4 Sr (2 at 2.79 and 2 at 2.94 Å)", "I": "3 Sr (1 at 3.25 and 2 at 3.27 Å)"}, "lowest_mixture_of_other_formulas": [{"formula": "Sr2C2I", "space_group": "C2/m", "share_of_atoms": 0.476, "formation_energy_eV_per_atom": -0.768, "structure_is_from": "our own calculations"}, {"formula": "SrI2", "space_group": "Pnma", "share_of_atoms": 0.357, "formation_energy_eV_per_atom": -1.944, "structure_is_from": "the Materials Project"}, {"formula": "SrC6", "space_group": "P6_3/mmc", "share_of_atoms": 0.167, "formation_energy_eV_per_atom": -0.095, "structure_is_from": "the Materials Project"}], "energy_above_that_mixture_meV_per_atom": 59}, "structure": {"cell": {"a": 7.36, "b": 5.025, "c": 10.23, "beta": 89.02}, "sites": [["Sr", "4i", 0.1725, 0, 0.1568], ["C", "4g", 0, 0.3754, 0], ["I", "4i", 0.1957, 0, 0.6636]], "relaxed_in": "r²SCAN+rVV10", "before_relaxation": {"source": "a calculated one from the Alexandria database", "space_group": "C2/m", "cell": {"a": 7.477, "b": 5.051, "c": 11.113, "beta": 90.65}, "sites": [["Sr", "4i", 0.1768, 0, 0.145], ["C", "4g", 0, 0.3752, 0], ["I", "4i", 0.1807, 0, 0.6874]]}}, "notes_on_the_results": {"notes": ["Through its 4 C and 3 I, Sr shares edges with 8 Sr, and corners with 2 Sr.", "The strongest bonds, judged by their lengths, form layers, and the shortest contact between those is I–I at 4.25 Å.", "The formation energy is relative to fcc Sr (ferromagnetic in r²SCAN+rVV10, unlike the real metal; the moments lower that metal by about 8 meV per Sr atom), graphite and solid I₂.", "No moments survive from a start with parallel spins.", "The band gap is indirect, from Γ to the zone-boundary point k = (0.5, 0.5, 0). The least direct gap lies at Γ. Here k is in the reciprocal axes of the conventional cell."]}, "run_times": {"relaxation_and_ground_state": ["The learned potential PET-MAD, first guess at the structure, which DFT may not use (6 atoms): 10 s on 4 vCPUs (AMD EPYC).", "r²SCAN+rVV10 single point, 2 runs (6 atoms): 7 s (30 k-points) and 14 s (50 k-points, spin-polarised) on 4 vCPUs (Intel Xeon).", "r²SCAN+rVV10 relaxation (6 atoms, 50 k-points, 6 steps): 19 s on 4 vCPUs (Intel Xeon).", "r²SCAN+rVV10 relaxation (6 atoms, 192 k-points, 4 steps): 15 s on 16 vCPUs (Intel Xeon).", "r²SCAN+rVV10 single point with band energies, 2 runs (6 atoms, 50 k-points): 10 s (bands at 20 k-points) and 21 s (bands at 78 k-points) on 4 vCPUs (Intel Xeon).", "r²SCAN+rVV10+SOC single point with band energies, 2 runs (6 atoms, 30 k-points): 4 s (bands at 10 k-points) and 36 s (with a search for the band edges over many further k-points) on 16 vCPUs (Intel Xeon).", "Together these used 20 vCPU-minutes."]}}